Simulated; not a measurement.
{"formula": "Ti2TaRh3", "space_group": "P4/mmm", "property": "electric field gradients and quadrupole couplings", "method": {"name": "r²SCAN", "program": "dft", "known_error": "In our tests on 74 crystals, 83 quadrupole couplings of various elements lay typically 10% from the measured ones, and within 25% four times in five, though small ones can be far off."}, "notes": ["The gradients are for atoms at rest. Vzz is the tensor's principal value of largest size. A coupling is the size of eQVzz/h, for the isotope's tabulated quadrupole moment Q (Stone, IAEA, INDC(NDS)-0833, 2021). A site's number counts its element's sites in the structure's order.", "Spin–orbit coupling is left out, which can move the gradients at and beside Ta. In our tests it moved some heavy elements' by next to nothing, and Bi's in Bi₂Se₃ by over half."], "caution": "Some of these results are doubtful; see the notes after them.", "values": {"sites": {"Ti": {"Vzz_1e21_V_per_m2": 0.11, "asymmetry": 0.0, "Vzz_axis": "along c", "isotope": "49Ti", "quadrupole_coupling_size_MHz": 0.634, "highest_NQR_line_MHz": 0.136}, "Ta": {"Vzz_1e21_V_per_m2": -3.37, "asymmetry": 0.0, "isotope": "181Ta", "quadrupole_coupling_size_MHz": 258, "highest_NQR_line_MHz": 55.4}, "Rh1": {"Vzz_1e21_V_per_m2": 3.39, "asymmetry": 0.0}, "Rh2": {"Vzz_1e21_V_per_m2": 0.81, "asymmetry": 0.0}}}, "structure": {"cell": {"a": 2.917, "c": 10.571}, "sites": [["Ti", "2g", 0, 0, 0.3384], ["Ta", "1a", 0, 0, 0], ["Rh", "1d", 0.5, 0.5, 0.5], ["Rh", "2h", 0.5, 0.5, 0.1825]], "relaxed_in": "r²SCAN", "starting_structure": "a calculated one from the Alexandria database"}, "ground_state": {"method": "r²SCAN", "program": "dft", "energy_above_hull_meV_per_atom": 41, "magnetic_order": "none"}, "notes_on_the_results": {"notes": ["At Ti, a coarser mesh of k-points changes the gradient by 11%.", "At Ta, Rh1 and Rh2, a coarser mesh of k-points may change the gradient by up to a quarter, or by 0.04 × 10²¹ V/m² where it is small."]}, "run_times": {"this_property": ["r²SCAN single point with electric field gradients (6 atoms, 4,410 k-points): 15 s on 16 vCPUs (AMD EPYC).", "r²SCAN single point with electric field gradients (6 atoms, 1,936 k-points): 19 s on 4 vCPUs (AMD EPYC).", "Together these used 5.3 vCPU-minutes."]}}